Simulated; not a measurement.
{"subject": "Ge with Si on 3.12% of the Ge sites (1.4×10²¹ cm⁻³)", "series": ["Dopants on 3.12% of the Ge sites of Ge (1.4×10²¹ cm⁻³)", "Si in Ge"], "host": {"name": "Ge", "space_group": "Fd-3m", "conventional_vectors_ang": {"a": [5.676, 0.0, 0.0], "b": [0.0, 5.676, 0.0], "c": [0.0, 0.0, 5.676]}, "about": "Its lattice was relaxed beforehand in our DFT code, with r²SCAN. Its conduction edge is taken at L, whose valleys hold nearly all of its electrons, though at this lattice most of these methods put the valley at Γ a little lower.", "conduction_edge_at": "L", "valence_edge_at": "Γ"}, "cell": {"about": "One neutral dopant in a periodic cell with the undoped lattice, so the dopants form an ordered array, all of them substitutional, with no pairs, clusters or compensating defects. It doesn't show whether so much can be dissolved, or how much of it would be active in a real sample. In particular, one neutral dopant can't form a negative DX centre by taking another's electron.", "formula": "Ge31Si", "nearest_dopants_apart_ang": 9.8, "vectors_ang": [[-5.676, 5.676, 5.676], [5.676, -5.676, 5.676], [5.676, 5.676, -5.676]]}, "structure": {"method": "r²SCAN in VASP 6.6.1 (our patched build), on a k-mesh of 3×3×3, through Γ, with our own optimiser. PBEsol first relaxed 6 starts with no symmetry in a cell of 64 atoms: the dopant on its site, with its neighbours moved out or in, with a bond broken in either of two ways, and shaken. r²SCAN then relaxed the lowest few there, each with the symmetry that it nearly had, and the best once more with no symmetry and a bond stretched. The lowest, and up to three others that might be lower at this concentration, were then relaxed in this cell. A form with less symmetry is taken only if it's lower by about 0.03 eV. In r²SCAN, a dopant whose valence differs from the replaced atom's began with a moment, and unless one is given lost it, or was lower without it. A hybrid's own relaxation, which wasn't run, might trap a carrier that this leaves free.", "site": "Ge site, beside 4 Ge", "point_group": "-43m", "keeps_the_site's_symmetry": true, "dopant's_move_ang": 0.0, "bonds_ang": ["Ge 2.420", "Ge 2.420", "Ge 2.420", "Ge 2.420"], "the_replaced_atom's_bonds_ang": ["Ge 2.458", "Ge 2.458", "Ge 2.458", "Ge 2.458"], "atoms_near_the_dopant_ang": ["Si 0.000 0.000 0.000", "Ge -1.397 1.397 1.397", "Ge -1.397 -1.397 -1.397", "Ge 1.397 -1.397 1.397", "Ge 1.397 1.397 -1.397", "Ge 0.000 -2.833 2.833", "Ge 0.000 2.833 -2.833", "Ge -2.833 0.000 2.833", "Ge 2.833 2.833 0.000", "Ge 2.833 0.000 2.833", "Ge -2.833 2.833 0.000", "Ge 0.000 2.833 2.833", "Ge 0.000 -2.833 -2.833", "Ge 2.833 0.000 -2.833", "Ge 2.833 -2.833 0.000", "Ge -2.833 0.000 -2.833", "Ge -2.833 -2.833 0.000"]}, "lattice_strain": {"method": "r²SCAN in VASP 6.6.1 (our patched build): the doped cell's stress, less the undoped cell's and corrected for the plane waves' cutoff and the forces left on its atoms, over the host's stiffness. This is the strain that would free the cell, to first order, averaged over the dopant's orientations. It includes the free carriers' own effect. The bands below are at the undoped lattice, and the gap's further change is the undoped host's under this strain, in r²SCAN.", "known_error": "Against measured lattices, for 17 dopants in Si, Ge, diamond, GaAs, GaSb and two oxides, the median error in the strain over the dopants' density was 0.25 Å³, or 9%, with every sign right, which passed our check. In those oxides, Nb's in SrTiO₃ was 1% too large, and Sn's in In₂O₃ 37% too small. It has no layered host.", "mean_linear_strain_percent": -0.147, "linear_strain_over_the_dopants'_density_ang3": -1.07, "gap's_further_change_eV": 0.015}, "bands": {"method": "Each method is a self-consistent run in VASP 6.6.1 (our patched build) on the structure above, with a Gaussian smearing of 0.08 eV and no spin–orbit coupling. Our own script unfolds its orbitals by projecting them on the host's Bloch states. A doped cell's band edge is where most of the weight of the host's edge state has gone, so the dopant's own states may lie in the gap beyond it. Where the dopant splits degenerate states, an edge or valley is the mean of those that fold onto one k-point of the cell. Changes are from the same cell with no dopant, and an edge's own shift is against the mean potential at the cores of the host's atoms beyond the dopant's neighbours. A share on an atom is that of the weight within all the atoms' spheres. Carriers count as free where over half of their orbital (or 35%, if that gives a whole number of them) lies on the host's few states nearest the edge, or nearly all on its nearest dozen, and the edge itself holds some. Two filled orbitals that share one such state evenly count as one. The plane waves reach 330 eV, with the PAW files Ge_GW and Si_GW. The array folds host states near the conduction edge onto each other, and the dopant's self-consistent potential mixes them. The scattering potential is the root-mean-square matrix element between those that first become nearly level, about 0.03 eV from the edge and 1.11 Å⁻¹ apart, times the cell's volume. Where a second band is nearly level at the same wavevector, the mean includes the element with it too, which may be zero by symmetry. In the Born approximation the rate of scattering between them goes as its square. It isn't a mobility, and says nothing of scattering between other states. It's left out where the dopant mixes them strongly with further levels.", "known_error": "It missed our check on the differences between one host's dopants. In our tests on F in ZnO and Al in Si, a cutoff of 620 eV with finer grids moved the meta-GGAs' change of gap, Fermi level and mass by at most 1%. For Al in 54 atoms of Si, a finer k-mesh moved HSE06's by 3%, 1% and under 1%. The array's shape matters. For 147 dopants in two shapes of cell, scaled to one concentration, r²SCAN's change of gap differed by a median of 0.012 eV (28% of it), and for one in ten by over 0.04 eV, or more than its own size.", "HSE06, a screened hybrid": {"k_mesh": "2×2×2, shifted off Γ", "spin": "It was run without spin.", "outcome": "It gives no free carriers.", "undoped_gap_eV": 0.733, "gap_change_eV": 0.027, "conduction_edge": {"shift_eV": 0.007, "weight_kept_percent": 99, "on_the_dopant_percent": 2.6, "split_between": [{"shift_eV": -0.019, "weight_percent": 75}, {"shift_eV": 0.087, "weight_percent": 25}]}, "valence_edge": {"shift_eV": -0.02, "weight_kept_percent": 100, "on_the_dopant_percent": 1.9}, "gap_between_the_cell's_filled_and_empty_bands_at_the_k_points_run_eV": 0.733, "next_valleys": [{"band": "conduction", "at": "Γ", "from_the_edge_when_undoped_eV": -0.047, "change_eV": 0.035}, {"band": "conduction", "at": "0.81 of the way from Γ to X", "from_the_edge_when_undoped_eV": 0.323, "change_eV": -0.024}], "conduction_band_at_the_level_that_one_electron_for_each_dopant_would_reach": {"slope_over_the_undoped_band's": 0.99, "at_each_pair_of_k_points": [1.0, 1.0, 0.99, 0.99], "with_only_the_seven_nearest_put_down_to_the_array": 0.99, "with_the_array's_own_slowing": 0.99, "weight_kept_percent": 99, "on_the_dopant_percent": 2.5, "mostly_in_its_shell": "p", "on_the_replaced_atom_when_undoped_percent": 3.1}, "scattering_potential_for_electrons_eV_ang3": 19.0, "notes": ["In this method the undoped conduction band has another state 0.03 eV further into the gap than the edge that is followed, and so a narrower gap than is given."]}, "r²SCAN, a meta-GGA": {"k_mesh": "6×6×6, shifted off Γ", "spin": "It was run without spin.", "outcome": "It gives no free carriers.", "undoped_gap_eV": 0.448, "gap_change_eV": 0.026, "conduction_edge": {"shift_eV": 0.007, "weight_kept_percent": 99, "on_the_dopant_percent": 2.6, "split_between": [{"shift_eV": -0.021, "weight_percent": 75}, {"shift_eV": 0.091, "weight_percent": 25}]}, "valence_edge": {"shift_eV": -0.019, "weight_kept_percent": 100, "on_the_dopant_percent": 1.9}, "gap_between_the_cell's_filled_and_empty_bands_at_the_k_points_run_eV": 0.446, "next_valleys": [{"band": "conduction", "at": "Γ", "from_the_edge_when_undoped_eV": -0.062, "change_eV": 0.037}, {"band": "conduction", "at": "0.81 of the way from Γ to X", "from_the_edge_when_undoped_eV": 0.346, "change_eV": -0.026}], "conduction_band_at_the_level_that_one_electron_for_each_dopant_would_reach": {"slope_over_the_undoped_band's": 0.99, "at_each_pair_of_k_points": [1.0, 1.0, 0.99, 0.99], "with_only_the_seven_nearest_put_down_to_the_array": 0.99, "with_the_array's_own_slowing": 0.99, "weight_kept_percent": 99, "on_the_dopant_percent": 2.5, "mostly_in_its_shell": "p", "on_the_replaced_atom_when_undoped_percent": 3.1}, "scattering_potential_for_electrons_eV_ang3": 20.0, "notes": ["In this method the undoped conduction band has another state 0.06 eV further into the gap than the edge that is followed, and so a narrower gap than is given."]}, "TASK, a meta-GGA made for band gaps": {"k_mesh": "6×6×6, shifted off Γ", "spin": "It was run without spin.", "outcome": "It gives no free carriers.", "undoped_gap_eV": 0.785, "gap_change_eV": 0.028, "conduction_edge": {"shift_eV": 0.009, "weight_kept_percent": 99, "on_the_dopant_percent": 2.6, "split_between": [{"shift_eV": -0.029, "weight_percent": 74}, {"shift_eV": 0.123, "weight_percent": 25}]}, "valence_edge": {"shift_eV": -0.019, "weight_kept_percent": 100, "on_the_dopant_percent": 1.9}, "gap_between_the_cell's_filled_and_empty_bands_at_the_k_points_run_eV": 0.775, "next_valleys": [{"band": "conduction", "at": "Γ", "from_the_edge_when_undoped_eV": -0.077, "change_eV": 0.049}, {"band": "conduction", "at": "0.81 of the way from Γ to X", "from_the_edge_when_undoped_eV": 0.439, "change_eV": -0.037}], "conduction_band_at_the_level_that_one_electron_for_each_dopant_would_reach": {"slope_over_the_undoped_band's": 0.99, "at_each_pair_of_k_points": [1.0, 1.0, 0.99, 0.99], "with_only_the_seven_nearest_put_down_to_the_array": 0.99, "with_the_array's_own_slowing": 0.98, "weight_kept_percent": 99, "on_the_dopant_percent": 2.6, "mostly_in_its_shell": "p", "on_the_replaced_atom_when_undoped_percent": 3.1}, "scattering_potential_for_electrons_eV_ang3": 28.0, "notes": ["In this method the undoped conduction band has another state 0.08 eV further into the gap than the edge that is followed, and so a narrower gap than is given."]}, "LAK, a meta-GGA made for gaps and bonding": {"k_mesh": "6×6×6, shifted off Γ", "spin": "It was run without spin.", "outcome": "It gives no free carriers.", "undoped_gap_eV": 0.754, "gap_change_eV": 0.028, "conduction_edge": {"shift_eV": 0.007, "weight_kept_percent": 99, "on_the_dopant_percent": 2.6, "split_between": [{"shift_eV": -0.019, "weight_percent": 74}, {"shift_eV": 0.086, "weight_percent": 25}]}, "valence_edge": {"shift_eV": -0.021, "weight_kept_percent": 100, "on_the_dopant_percent": 1.9}, "gap_between_the_cell's_filled_and_empty_bands_at_the_k_points_run_eV": 0.756, "next_valleys": [{"band": "conduction", "at": "Γ", "from_the_edge_when_undoped_eV": 0.032, "change_eV": 0.037}, {"band": "conduction", "at": "0.81 of the way from Γ to X", "from_the_edge_when_undoped_eV": 0.301, "change_eV": -0.025}], "conduction_band_at_the_level_that_one_electron_for_each_dopant_would_reach": {"slope_over_the_undoped_band's": 0.99, "at_each_pair_of_k_points": [1.0, 1.0, 0.99, 0.99], "with_only_the_seven_nearest_put_down_to_the_array": 0.99, "with_the_array's_own_slowing": 0.99, "weight_kept_percent": 99, "on_the_dopant_percent": 2.5, "mostly_in_its_shell": "p", "on_the_replaced_atom_when_undoped_percent": 3.1}, "scattering_potential_for_electrons_eV_ang3": 19.0}, "agreement": "The methods agree on the number of free carriers. At the undoped lattice the gap widens in HSE06, r²SCAN, TASK and LAK."}, "run_times": ["PBEsol relaxation of a doped cell in VASP, 6 runs (64 atoms): 216 to 466 s each on 8 vCPUs (AMD EPYC).", "r²SCAN relaxation of a doped cell in VASP (64 atoms): 230 s on 16 vCPUs (AMD EPYC).", "r²SCAN relaxation of a doped cell in VASP (64 atoms): 662 s on 32 vCPUs (AMD EPYC).", "r²SCAN relaxation of a doped cell in VASP (32 atoms): 455 s on 8 vCPUs (AMD EPYC).", "r²SCAN stress of the doped cell in VASP (32 atoms): 363 s on 8 vCPUs (AMD EPYC).", "r²SCAN stress of the undoped cell in VASP (32 atoms): 370 s on 8 vCPUs (AMD EPYC).", "r²SCAN bands of the doped cell in VASP (32 atoms): 224 s on 16 vCPUs (AMD EPYC).", "r²SCAN bands of the undoped cell in VASP (32 atoms): 237 s on 16 vCPUs (AMD EPYC).", "TASK bands of the doped cell in VASP (32 atoms): 217 s on 16 vCPUs (AMD EPYC).", "TASK bands of the undoped cell in VASP (32 atoms): 275 s on 16 vCPUs (Intel Xeon).", "LAK bands of the doped cell in VASP (32 atoms): 305 s on 16 vCPUs (AMD EPYC).", "LAK bands of the undoped cell in VASP (32 atoms): 324 s on 16 vCPUs (AMD EPYC).", "HSE06 bands of the doped cell in VASP (32 atoms): 500 s on 16 vCPUs (Intel Xeon).", "HSE06 bands of the undoped cell in VASP (32 atoms): 682 s on 16 vCPUs (Intel Xeon)."]}